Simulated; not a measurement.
{"formula": "Np2CmO6", "space_group": "C2", "property": "relaxed structure and formation energy", "method": {"name": "r²SCAN+U (U = 1 eV on Np)", "program": "dft", "known_error": "On 18 oxides and halides of Np and Pu in our tests, each left out of the fit of its elements' energies, it missed measured formation enthalpies by 0.04 eV per atom on average, but, partly against estimated enthalpies, it put some halides 0.05 to 0.27 too low."}, "notes": ["DFT took every step of the relaxation. No distortion of lower symmetry was looked for, except any that an order of spins or orbitals brings, so the crystal may be unstable against one.", "The values with spin–orbit coupling rest on a further run, with no atom moved and the spins started along c. All the others leave it out.", "The hull is built from a list of measured and predicted phases of these elements, in the same method. Most of those were relaxed by a learned potential and then loosely by DFT, which in a few left the potential's cell as it was.", "The energies of the metals with a U, and of O₂, F₂ and Cl₂, each have a shift that is fitted to measured formation enthalpies.", "The density takes Cm's mass number as 247.", "A label such as Np1 counts that element's sites, in the structure's order.", "Nearly all the compounds of Cm from which the hull is built are copies of like elements' compounds, so a missing competing phase is likelier than usual.", "The moments on neptunium are the spins alone, without the orbital moment, which opposes the spin and is usually as large or larger. The real moments on neptunium, and their order, may be quite different, or they may vanish.", "Its two gaps alone don't show whether spin–orbit coupling has inverted the bands.", "The formation energy isn't corrected for spin–orbit coupling.", "In our tests on NpO₂ and PuO₂, the gap in r²SCAN+U was 0.9 to 1.4 eV too narrow (against the measured gaps in McCleskey et al., J. Appl. Phys. 113, 013515, 2013).", "With spin–orbit coupling a gap in r²SCAN+U is usually too narrow, unless the bands are inverted, so it needn't be nearer the real one than the gap without.", "r²SCAN+U can choose the wrong magnetic order, or give one to a crystal that really has none.", "With a U, an order of the f orbitals can distort a crystal far more than it really does."], "structure": {"cell": {"a": 19.46, "b": 3.926, "c": 6.758, "beta": 110.25}, "sites": [["Np", "4c", 0.0824, 0, 0.4185], ["Np", "4c", 0.0832, 0.4978, 0.9115], ["Cm", "4c", 0.2499, 0, 0.2586], ["O", "4c", 0.033, 0.5035, 0.2021], ["O", "4c", 0.0452, 0.9941, 0.7115], ["O", "4c", 0.1141, 0.0149, 0.117], ["O", "4c", 0.116, 0.4913, 0.6129], ["O", "4c", 0.1961, 0.5085, 0.0246], ["O", "4c", 0.2048, 0.9955, 0.5441]], "relaxed_in": "r²SCAN+U (U = 1 eV on Np)", "before_relaxation": {"source": "a guess, made by putting other elements into another crystal's structure, with its cell estimated from like compounds, by learned potentials and a fit to DFT's volumes", "space_group": "P-3m1", "cell": {"a": 3.818, "c": 9.334}, "sites": [["Np", "2d", "1/3", "2/3", 0.3337], ["Cm", "1a", 0, 0, 0], ["O", "2c", 0, 0, 0.2529], ["O", "2d", "1/3", "2/3", 0.0851], ["O", "2d", "1/3", "2/3", 0.5834]]}}, "values": {"formation_energy_eV_per_atom": -3.53, "energy_above_hull_meV_per_atom": 17, "band_gap_eV": 0.71, "gap_is_direct": false, "least_direct_gap_eV": 0.72, "density_g_per_cm3": 11.2, "volume_Å3_per_atom": 13.46, "magnetic_order": "ferromagnetic", "kind_of_order_is_decided_in_this_method": true, "net_moment_μB_per_formula_unit": 12.0, "band_gap_with_spin_orbit_eV": 0.48, "dimensions_of_bonding": 3, "is_polar": true, "nearest_neighbours_Å": {"Np–O": 2.06, "Cm–O": 2.35}, "neighbours": {"Np1": "8 O at 2.24 to 2.45 Å [NpO₈ cube]", "Np2": "8 O at 2.06 to 2.48 Å [NpO₈ cube]", "Cm": "8 O at 2.35 to 2.54 Å [CmO₈ cube]", "O1": "4 Np (1 at 2.12 and 3 at 2.43 to 2.48 Å)", "O2": "4 Np (2 at 2.33, 1 at 2.34 and 1 at 2.36 Å)", "O3 and O4": "3 Np at 2.30 to 2.42 Å and 1 Cm at 2.45 to 2.48 Å", "O5 and O6": "1 Np at 2.06 to 2.24 Å and 3 Cm at 2.35 to 2.54 Å"}, "shortest_distances_of_other_pairs_Å": {"Np–Np": 3.73, "Np–Cm": 3.77, "Cm–Cm": 3.81}, "lowest_mixture_of_other_formulas": [{"formula": "NpCmO4", "space_group": "R-3m", "share_of_atoms": 0.667, "formation_energy_eV_per_atom": -3.49, "structure_is_by_analogy": true}, {"formula": "NpO2", "space_group": "Fm-3m", "share_of_atoms": 0.333, "formation_energy_eV_per_atom": -3.662, "structure_is_from": "the Materials Project"}], "energy_above_that_mixture_meV_per_atom": 17}, "notes_on_the_results": {"notes": ["The crystal's relaxation began in space group P-3m1 with 9 atoms in the primitive cell, and didn't keep that symmetry.", "Through its 8 O, each Np shares edges with 9 Np and 3 Cm. Through its 8 O, Cm shares edges with 6 Np and 6 Cm.", "The formation energy is relative to Np's fitted energy, antiferromagnetic distorted double hcp Cm and O₂'s fitted energy.", "Another structure of this formula, one built by analogy in space group Immm, lies 7 meV per atom above the crystal.", "Neptunium and curium have no stable isotopes, so this crystal is radioactive.", "Occupations of the f shells' natural orbitals, out of 1 for each spin, with U = 1 eV on Np: Np1, majority 0.99, 0.98 × 2, 0.16, 0.11, 0.08, 0.06 and minority 0.13, 0.07, 0.06, 0.05, 0.03 × 3; Np2, majority 0.99 × 2, 0.38, 0.22, 0.16, 0.13, 0.08 and minority 0.22, 0.12, 0.10 × 2, 0.06, 0.04, 0.03. These 5f orbitals are found without spin–orbit coupling, which would mix them, so the real states are combinations of them.", "The electrons with a U may settle in several states, and the search for others didn't end, so a lower one may have been missed. The orbitals with a U have less symmetry than the starting structure, and the atoms were free to follow.", "The band gap is indirect, from the zone-boundary point k = (1, 0, 0) to the zone-boundary point k = (0.5, 0.5, −0.5). Both edges of the gap belong to the majority spin. The least direct gap within one spin lies at the zone-boundary point k = (1, 0, 0). Here k is in the reciprocal axes of the conventional cell."]}, "run_times": {"relaxation_and_ground_state": ["r²SCAN+U single point, 12 runs (spin-polarised): from 50 s (9 atoms, 72 k-points) to 6.6 min (9 atoms, 144 k-points, light settings) on 4 vCPUs (Intel Xeon), summing to 31 min.", "r²SCAN+U single point, 13 runs (spin-polarised): from 99 s (9 atoms, 882 k-points) to 17 min (36 atoms, 64 k-points, light settings) on 16 vCPUs (Intel Xeon), summing to 86 min.", "r²SCAN+U search for the lowest filling of the orbitals (9 atoms, 36 k-points, spin-polarised, light settings): 5.5 min on 4 vCPUs (Intel Xeon).", "r²SCAN+U relaxation, 6 runs (spin-polarised): from 3.4 min (9 atoms, 400 k-points, 7 steps) to 78 min (36 atoms, 60 k-points, 11 steps) on 16 vCPUs (Intel Xeon), summing to 2.4 h.", "r²SCAN+U relaxation, 6 runs (spin-polarised): from 9.1 min (9 atoms, 720 k-points, 2 steps) to 3.4 h (36 atoms, 90 k-points, 16 steps) on 32 vCPUs (Intel Xeon), summing to 8.6 h.", "r²SCAN+U relaxation, with its SCF unconverged, 4 runs (spin-polarised): from 3.1 min (9 atoms, 336 k-points) to 14 min (36 atoms, 90 k-points) on 16 vCPUs (Intel Xeon), summing to 28 min.", "r²SCAN+U relaxation, with its SCF unconverged, 2 runs (36 atoms, 384 k-points, spin-polarised): 47 to 66 min each on 32 vCPUs (Intel Xeon).", "r²SCAN+U relaxation, out of memory (36 atoms, 384 k-points, spin-polarised): 8 s on 32 vCPUs (Intel Xeon).", "r²SCAN+U search for the lowest filling of the orbitals, with its SCF unconverged (36 atoms, 10 k-points, spin-polarised, light settings): 10 min on 4 vCPUs (Intel Xeon).", "r²SCAN+U single point with band energies, 3 runs (18 atoms, spin-polarised): from 98 s (64 k-points, bands at 19 k-points) to 4.1 min (160 k-points, bands at 29 k-points) on 16 vCPUs (Intel Xeon), summing to 9.6 min.", "r²SCAN+U+SOC single point with band energies, 2 runs (18 atoms, 64 k-points): 12 min (bands at 19 k-points) and 58 min (with a search for the band edges over many further k-points) on 16 vCPUs (Intel Xeon).", "Together these used 429 vCPU-hours."]}}